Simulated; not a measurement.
{"formula": "In2HfF6", "space_group": "P-3m1", "property": "refractive index and optical absorption", "method": {"name": "r²SCAN by independent particles, moved to HSE06's gap, without excitons, local fields, phonons or spin–orbit coupling", "program": "dft", "known_error": "In our tests on 54 crystals with direct gaps over 1.2 eV, it missed the refractive index measured below the gap by 3% on average, while Abbe numbers were about a quarter too high, and absorption near the edge was often only half the measured."}, "notes": ["Local fields would lower the index and the absorption most for light polarised perpendicular to its layers. In our tests on four layered semiconductors, that index less the one within the layers was 0.2 to 0.6 too high, so a large birefringence may be half the real one, and a small one many times too small or of the wrong sign.", "The onsets share the error of HSE06's gap. In our tests on 31 oxides and halides of Zn, Cd, Ga, In, Ge, Sn or Sb, HSE06's gap was nearly always narrower than the measured one, by 0.55 eV on average.", "The remaining notes are on the crystal's structure and ground state.", "The gap of a halide in r²SCAN is typically 25 to 35% too narrow, by our tests."], "caution": "Some of these results are doubtful; see the notes after them.", "structure": {"cell": {"a": 5.778, "c": 6.576}, "sites": [["In", "2d", "1/3", "2/3", 0.5873], ["Hf", "1a", 0, 0, 0], ["F", "6i", 0.1625, 0.8375, 0.8223]], "relaxed_in": "r²SCAN", "starting_structure": "a calculated one from the Open Quantum Materials Database"}, "values": {"refractive_index_at_long_wavelengths": 1.89, "electronic_permittivity": 3.59, "refractive_index_at_589_nm": 2.1, "refractive_index_at_589_nm_by_polarisation": {"across c": 2.28, "along c": 1.67}, "birefringence_at_long_wavelengths": 0.368, "birefringence_at_589_nm": 0.606, "abbe_number": null, "onset_of_direct_absorption_at_1_per_μm_eV": 2.8, "onset_above_band_gap_eV": 1.18, "onset_of_direct_absorption_at_10_per_μm_eV": 2.92, "direct_absorption_at_589_nm_per_μm": 0, "efficiency_of_an_ideal_solar_cell_0.5_μm_thick_by_direct_absorption_percent": 3.6}, "ground_state": {"method": "r²SCAN", "program": "dft", "energy_above_hull_meV_per_atom": 27, "magnetic_order": "none"}, "notes_on_the_results": {"notes": ["Every transition is moved up by 0.36 eV, which makes the least direct gap 2.80 eV, as in HSE06. The band gap in HSE06 is 1.62 eV, and without phonons nothing is absorbed between the two.", "The transition across r²SCAN's least direct gap, at Γ, is allowed: its Kane energy 2|p|²/m is 8.89 eV, as a mean over polarisations (13 across c and 0.00 along c). That is summed over the 2 transitions within about 0.03 eV of the lowest.", "Some polarisation reaches 1 per μm at 2.80 eV, and at 3.97 eV all of them do, a spread of 1.17 eV. By axis, it is first reached at 2.80 eV across c and 3.97 eV along c.", "Up to 10 eV, the mean ε₂, smoothed by 0.1 eV, has peaks of 6.4 at 3.9 eV, 3.2 at 7.1 eV and 3.8 at 9.8 eV.", "The mean index rises by 0.2607 from 656 to 486 nm, for an Abbe number of 4.2, which doesn't count, since with phonons the crystal would absorb some of that light across its indirect gap.", "Sunlight (AM1.5G) offers 24.7 mA/cm² above the band gap of 1.62 eV, of which a film 500 nm thick on a mirror, with no reflection at its front, absorbs 3.1 by direct transitions. With only the radiative loss of a perfect absorber with that gap, a film's efficiency would be 3.6%. With so indirect a gap a real film also absorbs with a phonon's help, as silicon does, and could be far more efficient.", "Spin–orbit coupling, which is left out, narrows the least direct gap by 0.14 eV, and may move the onsets by as much.", "The remaining notes are on the crystal's structure and ground state.", "The crystal's relaxation moved far from the starting structure."]}, "run_times": {"this_property": ["HSE06 single point with band energies (9 atoms, 100 k-points, bands at 2 k-points): 20 s on 16 vCPUs (AMD EPYC).", "r²SCAN single point with independent-particle optics (9 atoms, 5×5×5 k-mesh, 89 bands, k·p interpolation between the k-points): 30 s on 4 vCPUs (AMD EPYC).", "r²SCAN single point with independent-particle optics (9 atoms, 5×5×5 k-mesh, 1 k-point for the optics, 21 empty bands): 11 s on 4 vCPUs (AMD EPYC).", "Together these used 8.1 vCPU-minutes."]}}